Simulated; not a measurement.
{"series": "HfO2, in a cell of 32 formula units, as a film at -3% strain", "what_changes": "the film's plane", "about": "These values are gathered from the members' own records, and the series may have further members that aren't given here. A pair of members is compared in the methods that have both. The methods disagree on it if two put it in opposite orders, each by more than any stated margin, and it's otherwise too close to tell if one is within that margin. Signs are counted likewise. A percentage is null where the mean size is within the margin. Agreement between methods doesn't show that they're right.", "quantities": [{"quantity": "the monoclinic (P2₁/c) phase's energy over that of the polar phase in the film's named orientation, in meV per formula unit", "methods_and_checks": ["DFT, from structures that the learned potential PET-MAD proposed. Each semilocal functional has its own relaxations, and any other method is a single point on those of r²SCAN+rVV10. A film is a bulk cell, strained from its own composition's stress-free polar phase. This phase takes its lowest orientation on that plane in r²SCAN+rVV10, while the polar one that it's set against isn't turned. The other methods mostly keep that orientation, which needn't be their lowest. The nearest checks against measurements follow, for r²SCAN+rVV10. The tetragonal phase's energy over the monoclinic's at 0 K, against the heats of that change in hot HfO2 and ZrO2: 28% too high on 2 values (mark 30%); the change is 98% off. This missed our marks. Whether the dopants with which one lab found a high remanent polarisation (Y, La, Sr, Ba, Nd, Sm and Er) favour polar over monoclinic HfO2, at 6.25%, more than those with a low one (Al, Ga, In, Mg, Co and Ni): 42 of 42 pairs go the right way. This met our marks. The order within either group wasn't tested. Which way HfO2's phases move with more Y, Sr, Ba, Mg or Ce, against experiment: 5 of 6 go the right way. This met our marks. The wrong one is Mg's."], "members": [{"member": "(001)", "r²SCAN+rVV10": -38.3, "r²SCAN": -55.1, "PBEsol": -53.2, "LDA": -41.9, "HSE06": -58.9, "RPA@r²SCAN": -33.9}, {"member": "(111)", "note": "Its own record lists a doubt. The cell that is listed as the monoclinic phase is strongly distorted, and lies 42% of the way to the tetragonal phase.", "r²SCAN": -30.7, "PBEsol": -22.3, "LDA": -6.4, "HSE06": -49.2}, {"member": "(011)", "r²SCAN+rVV10": -97.0, "r²SCAN": -115.7, "PBEsol": -106.5, "LDA": -93.7, "HSE06": -144.2}, {"member": "(101)", "note": "Its own record lists a doubt. The cell that is listed as the monoclinic phase is strongly distorted, and lies 34% of the way to the tetragonal phase.", "r²SCAN": -26.6, "PBEsol": -14.8, "LDA": 2.6, "HSE06": -51.6}]}, {"quantity": "the tetragonal (P4₂/nmc) phase's energy over that of the polar phase in the film's named orientation, in meV per formula unit", "methods_and_checks": ["DFT, from structures that the learned potential PET-MAD proposed. Each semilocal functional has its own relaxations, and any other method is a single point on those of r²SCAN+rVV10. A film is a bulk cell, strained from its own composition's stress-free polar phase. This phase takes its lowest orientation on that plane in r²SCAN+rVV10, while the polar one that it's set against isn't turned. The other methods mostly keep that orientation, which needn't be their lowest. The nearest checks against measurements follow, for r²SCAN+rVV10. The tetragonal phase's energy over the monoclinic's at 0 K, against the heats of that change in hot HfO2 and ZrO2: 28% too high on 2 values (mark 30%); the change is 98% off. This missed our marks. Whether the dopants with which one lab found a high remanent polarisation (Y, La, Sr, Ba, Nd, Sm and Er) favour polar over monoclinic HfO2, at 6.25%, more than those with a low one (Al, Ga, In, Mg, Co and Ni): 42 of 42 pairs go the right way. This met our marks. The order within either group wasn't tested. Which way HfO2's phases move with more Y, Sr, Ba, Mg or Ce, against experiment: 5 of 6 go the right way. This met our marks. The wrong one is Mg's."], "members": [{"member": "(001)", "r²SCAN+rVV10": 45.9, "r²SCAN": 47.5, "PBEsol": 41.0, "LDA": 32.7, "HSE06": 32.7, "RPA@r²SCAN": 39.3}, {"member": "(111)", "note": "Its own record lists a doubt. The cell that is listed as tetragonal is so only on average. It has distorted with the cell's own period, and only 0% of the Hf and Zr that could have eight bonds keep them. An undistorted tetragonal phase would lie higher.", "r²SCAN+rVV10": -7.5, "r²SCAN": -24.0, "PBEsol": -21.9, "LDA": -5.9, "HSE06": -54.3}, {"member": "(011)", "note": "Its own record lists a doubt. The cell that is listed as tetragonal is so only on average. It has distorted with the cell's own period, and only 0% of the Hf and Zr that could have eight bonds keep them. An undistorted tetragonal phase would lie higher. In PBEsol, the tetragonal phase distorted past our own limits for counting it as that phase.", "r²SCAN+rVV10": -38.8, "r²SCAN": -56.8, "LDA": -37.6, "HSE06": -83.4}, {"member": "(101)", "note": "No value, as the tetragonal phase relaxed to a structure nearer to the monoclinic phase."}], "agreement": {"margin": 2.0, "all methods": {"on_each_member's_sign": {"agree": 3, "disagree": 0}, "on_each_pair's_order": {"agree": 3, "disagree": 0}}, "r²SCAN against r²SCAN+rVV10": {"on_each_member's_sign": {"agree": 3, "disagree": 0}, "on_each_pair's_order": {"agree": 3, "disagree": 0}, "mean_difference": -11.0, "mean_absolute_difference_as_percent_of_the_mean_size": 39.2, "mean_absolute_difference_in_changes_between_members_as_percent_of_their_mean_size": 23.1}, "LDA against r²SCAN+rVV10": {"on_each_member's_sign": {"agree": 3, "disagree": 0}, "on_each_pair's_order": {"agree": 3, "disagree": 0}, "mean_difference": -3.47, "mean_absolute_difference_as_percent_of_the_mean_size": 17.4, "mean_absolute_difference_in_changes_between_members_as_percent_of_their_mean_size": 17.5}, "HSE06 against r²SCAN+rVV10": {"on_each_member's_sign": {"agree": 3, "disagree": 0}, "on_each_pair's_order": {"agree": 3, "disagree": 0}, "mean_difference": -34.9, "mean_absolute_difference_as_percent_of_the_mean_size": 113.4, "mean_absolute_difference_in_changes_between_members_as_percent_of_their_mean_size": 39.7}, "PBEsol against r²SCAN+rVV10": {"on_each_member's_sign": {"agree": 2, "disagree": 0}, "on_each_pair's_order": {"agree": 1, "disagree": 0}, "mean_difference": -9.65, "mean_absolute_difference_as_percent_of_the_mean_size": 36.1, "mean_absolute_difference_in_changes_between_members_as_percent_of_their_mean_size": 17.8}}}, {"quantity": "the best-oriented polar phase's energy over that of the polar phase in the film's named orientation, in meV per formula unit", "methods_and_checks": ["DFT, from structures that the learned potential PET-MAD proposed. Each semilocal functional has its own relaxations, and any other method is a single point on those of r²SCAN+rVV10. A film is a bulk cell, strained from its own composition's stress-free polar phase. This phase takes its lowest orientation on that plane in r²SCAN+rVV10, while the polar one that it's set against isn't turned. The other methods mostly keep that orientation, which needn't be their lowest. The nearest checks against measurements follow, for r²SCAN+rVV10. The tetragonal phase's energy over the monoclinic's at 0 K, against the heats of that change in hot HfO2 and ZrO2: 28% too high on 2 values (mark 30%); the change is 98% off. This missed our marks. Whether the dopants with which one lab found a high remanent polarisation (Y, La, Sr, Ba, Nd, Sm and Er) favour polar over monoclinic HfO2, at 6.25%, more than those with a low one (Al, Ga, In, Mg, Co and Ni): 42 of 42 pairs go the right way. This met our marks. The order within either group wasn't tested. Which way HfO2's phases move with more Y, Sr, Ba, Mg or Ce, against experiment: 5 of 6 go the right way. This met our marks. The wrong one is Mg's."], "members": [{"member": "(001)", "r²SCAN+rVV10": -67.8, "r²SCAN": -65.5, "PBEsol": -64.3, "LDA": -67.6, "HSE06": -77.4, "RPA@r²SCAN": -68.5}, {"member": "(111)", "r²SCAN+rVV10": -0.9, "r²SCAN": -1.0, "PBEsol": -0.8, "LDA": -0.8, "HSE06": -1.1}, {"member": "(011)", "r²SCAN+rVV10": 0.0, "r²SCAN": 0.0, "PBEsol": 0.0, "LDA": 0.0, "HSE06": 0.0}, {"member": "(101)", "r²SCAN+rVV10": 0.0, "r²SCAN": 0.0, "PBEsol": 0.0, "LDA": 0.0, "HSE06": 0.0}], "agreement": {"margin": 2.0, "all methods": {"on_each_member's_sign": {"agree": 1, "disagree": 0, "too_close_to_tell": 3}, "on_each_pair's_order": {"agree": 3, "disagree": 0, "too_close_to_tell": 3}}, "r²SCAN against r²SCAN+rVV10": {"on_each_member's_sign": {"agree": 1, "disagree": 0, "too_close_to_tell": 3}, "on_each_pair's_order": {"agree": 3, "disagree": 0, "too_close_to_tell": 3}, "mean_difference": 0.55, "mean_absolute_difference_as_percent_of_the_mean_size": 3.5, "mean_absolute_difference_in_changes_between_members_as_percent_of_their_mean_size": 3.5}, "PBEsol against r²SCAN+rVV10": {"on_each_member's_sign": {"agree": 1, "disagree": 0, "too_close_to_tell": 3}, "on_each_pair's_order": {"agree": 3, "disagree": 0, "too_close_to_tell": 3}, "mean_difference": 0.9, "mean_absolute_difference_as_percent_of_the_mean_size": 5.2, "mean_absolute_difference_in_changes_between_members_as_percent_of_their_mean_size": 5.2}, "LDA against r²SCAN+rVV10": {"on_each_member's_sign": {"agree": 1, "disagree": 0, "too_close_to_tell": 3}, "on_each_pair's_order": {"agree": 3, "disagree": 0, "too_close_to_tell": 3}, "mean_difference": 0.075, "mean_absolute_difference_as_percent_of_the_mean_size": 0.4, "mean_absolute_difference_in_changes_between_members_as_percent_of_their_mean_size": 0.3}, "HSE06 against r²SCAN+rVV10": {"on_each_member's_sign": {"agree": 1, "disagree": 0, "too_close_to_tell": 3}, "on_each_pair's_order": {"agree": 3, "disagree": 0, "too_close_to_tell": 3}, "mean_difference": -2.45, "mean_absolute_difference_as_percent_of_the_mean_size": 14.3, "mean_absolute_difference_in_changes_between_members_as_percent_of_their_mean_size": 14.2}}}, {"quantity": "the polar phase's gap, in eV", "methods_and_checks": ["DFT, from structures that the learned potential PET-MAD proposed. Each semilocal functional has its own relaxations, and any other method is a single point on those of r²SCAN+rVV10. A film is a bulk cell, strained from its own composition's stress-free polar phase. The gap counts a defect's level. The nearest checks against measurements follow. The HSE06 gap, against a film of Hf0.5Zr0.5O2: 6% too high on 1 value (mark 10%). This met our marks."], "members": [{"member": "(001)", "r²SCAN+rVV10": 4.89, "r²SCAN": 4.91, "PBEsol": 4.28, "LDA": 4.24, "HSE06": 6.06, "G₀W₀@r²SCAN": 6.49}, {"member": "(111)", "r²SCAN+rVV10": 4.94, "r²SCAN": 4.95, "PBEsol": 4.33, "LDA": 4.3, "HSE06": 6.1}, {"member": "(011)", "r²SCAN+rVV10": 4.9, "r²SCAN": 4.91, "PBEsol": 4.3, "LDA": 4.27, "HSE06": 6.07}, {"member": "(101)", "r²SCAN+rVV10": 4.97, "r²SCAN": 4.98, "PBEsol": 4.35, "LDA": 4.31, "HSE06": 6.13}], "agreement": {"margin": 0.03, "all methods": {"on_each_member's_sign": {"agree": 4, "disagree": 0}, "on_each_pair's_order": {"agree": 3, "disagree": 0, "too_close_to_tell": 3}}, "r²SCAN against r²SCAN+rVV10": {"on_each_member's_sign": {"agree": 4, "disagree": 0}, "on_each_pair's_order": {"agree": 4, "disagree": 0, "too_close_to_tell": 2}, "mean_difference": 0.0125, "mean_absolute_difference_as_percent_of_the_mean_size": 0.3, "mean_absolute_difference_in_changes_between_members_as_percent_of_their_mean_size": 10.7}, "PBEsol against r²SCAN+rVV10": {"on_each_member's_sign": {"agree": 4, "disagree": 0}, "on_each_pair's_order": {"agree": 3, "disagree": 0, "too_close_to_tell": 3}, "mean_difference": -0.61, "mean_absolute_difference_as_percent_of_the_mean_size": 12.4, "mean_absolute_difference_in_changes_between_members_as_percent_of_their_mean_size": 21.4}, "LDA against r²SCAN+rVV10": {"on_each_member's_sign": {"agree": 4, "disagree": 0}, "on_each_pair's_order": {"agree": 3, "disagree": 0, "too_close_to_tell": 3}, "mean_difference": -0.645, "mean_absolute_difference_as_percent_of_the_mean_size": 13.1, "mean_absolute_difference_in_changes_between_members_as_percent_of_their_mean_size": 35.7}, "HSE06 against r²SCAN+rVV10": {"on_each_member's_sign": {"agree": 4, "disagree": 0}, "on_each_pair's_order": {"agree": 3, "disagree": 0, "too_close_to_tell": 3}, "mean_difference": 1.16, "mean_absolute_difference_as_percent_of_the_mean_size": 23.7, "mean_absolute_difference_in_changes_between_members_as_percent_of_their_mean_size": 14.3}}}, {"quantity": "the barrier to uniform reversal by the tetragonal structure, in meV per formula unit", "methods_and_checks": ["DFT, from structures that the learned potential PET-MAD proposed. Each semilocal functional has its own relaxations, and any other method is a single point on those of r²SCAN+rVV10. A film is a bulk cell, strained from its own composition's stress-free polar phase. A barrier is its top over the starting state, so it leaves out the larger climb from any lower structure on the way. Barriers have no measured values. The nearest checks against measurements follow, for r²SCAN+rVV10. The steepest slope of a uniform reversal's energy against its polarisation, on the route where it's least, against the coercive fields along c of (111) HfO2 films with Ce, Y or Zr: 7.7 times as large on 5 values (mark 50%). This missed our marks. Films switch by nuclei and moving walls."], "members": [{"member": "(001)", "r²SCAN+rVV10": 93.1, "r²SCAN": 92.5, "PBEsol": 84.5, "LDA": 81.2, "HSE06": 82.9, "RPA@r²SCAN": 85.5}, {"member": "(111)", "r²SCAN+rVV10": 49.3, "r²SCAN": 40.6, "PBEsol": 43.7, "LDA": 49.8, "HSE06": 28.6}, {"member": "(011)", "r²SCAN+rVV10": 68.3, "r²SCAN": 67.6, "PBEsol": 62.1, "LDA": 59.9, "HSE06": 57.5}, {"member": "(101)", "note": "Its own record lists a doubt. In r²SCAN the band by the tetragonal structure falls into another phase, and has its top between two forms of that, so its top (75.3 meV per formula unit) isn't counted as this route's barrier.", "r²SCAN+rVV10": 76.4, "PBEsol": 69.3, "LDA": 66.8, "HSE06": 64.4}], "agreement": {"margin": 2.0, "all methods": {"on_each_member's_sign": {"agree": 4, "disagree": 0}, "on_each_pair's_order": {"agree": 6, "disagree": 0}}, "PBEsol against r²SCAN+rVV10": {"on_each_member's_sign": {"agree": 4, "disagree": 0}, "on_each_pair's_order": {"agree": 6, "disagree": 0}, "mean_difference": -6.87, "mean_absolute_difference_as_percent_of_the_mean_size": 9.6, "mean_absolute_difference_in_changes_between_members_as_percent_of_their_mean_size": 7.1}, "LDA against r²SCAN+rVV10": {"on_each_member's_sign": {"agree": 4, "disagree": 0}, "on_each_pair's_order": {"agree": 6, "disagree": 0}, "mean_difference": -7.35, "mean_absolute_difference_as_percent_of_the_mean_size": 10.6, "mean_absolute_difference_in_changes_between_members_as_percent_of_their_mean_size": 27.5}, "HSE06 against r²SCAN+rVV10": {"on_each_member's_sign": {"agree": 4, "disagree": 0}, "on_each_pair's_order": {"agree": 6, "disagree": 0}, "mean_difference": -13.4, "mean_absolute_difference_as_percent_of_the_mean_size": 18.7, "mean_absolute_difference_in_changes_between_members_as_percent_of_their_mean_size": 23.4}, "r²SCAN against r²SCAN+rVV10": {"on_each_member's_sign": {"agree": 3, "disagree": 0}, "on_each_pair's_order": {"agree": 3, "disagree": 0}, "mean_difference": -3.33, "mean_absolute_difference_as_percent_of_the_mean_size": 4.7, "mean_absolute_difference_in_changes_between_members_as_percent_of_their_mean_size": 18.5}}}, {"quantity": "the barrier to uniform reversal across the cation planes, in meV per formula unit", "methods_and_checks": ["DFT, from structures that the learned potential PET-MAD proposed. Each semilocal functional has its own relaxations, and any other method is a single point on those of r²SCAN+rVV10. A film is a bulk cell, strained from its own composition's stress-free polar phase. A barrier is its top over the starting state, so it leaves out the larger climb from any lower structure on the way. Barriers have no measured values. The nearest checks against measurements follow, for r²SCAN+rVV10. The steepest slope of a uniform reversal's energy against its polarisation, on the route where it's least, against the coercive fields along c of (111) HfO2 films with Ce, Y or Zr: 7.7 times as large on 5 values (mark 50%). This missed our marks. Films switch by nuclei and moving walls."], "members": [{"member": "(001)", "note": "Its own record lists a doubt. In LDA the band across the cation planes settled on another way than in r²SCAN+rVV10, so its top (123.8 meV per formula unit) isn't counted as this route's barrier.", "r²SCAN+rVV10": 155.3, "r²SCAN": 162.3, "PBEsol": 158.9, "HSE06": 175.1, "RPA@r²SCAN": 174.9}, {"member": "(111)", "r²SCAN+rVV10": 137.5, "r²SCAN": 152.5, "PBEsol": 142.1, "LDA": 136.9, "HSE06": 164.3}, {"member": "(011)", "note": "Its own record lists a doubt. In r²SCAN the band across the cation planes settled on another way than in r²SCAN+rVV10, so its top (154.0 meV per formula unit) isn't counted as this route's barrier. In PBEsol the band across the cation planes settled on another way than in r²SCAN+rVV10, so its top (141.0 meV per formula unit) isn't counted as this route's barrier. In LDA the band across the cation planes settled on another way than in r²SCAN+rVV10, so its top (136.6 meV per formula unit) isn't counted as this route's barrier.", "r²SCAN+rVV10": 150.5, "HSE06": 176.0}, {"member": "(101)", "r²SCAN+rVV10": 130.6, "r²SCAN": 145.8, "PBEsol": 134.8, "LDA": 128.5, "HSE06": 158.3}], "agreement": {"margin": 2.0, "all methods": {"on_each_member's_sign": {"agree": 4, "disagree": 0}, "on_each_pair's_order": {"agree": 5, "disagree": 0, "too_close_to_tell": 1}}, "HSE06 against r²SCAN+rVV10": {"on_each_member's_sign": {"agree": 4, "disagree": 0}, "on_each_pair's_order": {"agree": 5, "disagree": 0, "too_close_to_tell": 1}, "mean_difference": 25.0, "mean_absolute_difference_as_percent_of_the_mean_size": 17.4, "mean_absolute_difference_in_changes_between_members_as_percent_of_their_mean_size": 28.7}, "r²SCAN against r²SCAN+rVV10": {"on_each_member's_sign": {"agree": 3, "disagree": 0}, "on_each_pair's_order": {"agree": 3, "disagree": 0}, "mean_difference": 12.4, "mean_absolute_difference_as_percent_of_the_mean_size": 8.8, "mean_absolute_difference_in_changes_between_members_as_percent_of_their_mean_size": 33.2}, "PBEsol against r²SCAN+rVV10": {"on_each_member's_sign": {"agree": 3, "disagree": 0}, "on_each_pair's_order": {"agree": 3, "disagree": 0}, "mean_difference": 4.13, "mean_absolute_difference_as_percent_of_the_mean_size": 2.9, "mean_absolute_difference_in_changes_between_members_as_percent_of_their_mean_size": 4.0}, "LDA against r²SCAN+rVV10": {"on_each_member's_sign": {"agree": 2, "disagree": 0}, "on_each_pair's_order": {"agree": 1, "disagree": 0}, "mean_difference": -1.35, "mean_absolute_difference_as_percent_of_the_mean_size": 1.0, "mean_absolute_difference_in_changes_between_members_as_percent_of_their_mean_size": 21.7}}}, {"quantity": "the barrier on the lowest free path found, in meV per formula unit", "methods_and_checks": ["DFT, from structures that the learned potential PET-MAD proposed. Each semilocal functional has its own relaxations, and any other method is a single point on those of r²SCAN+rVV10. A film is a bulk cell, strained from its own composition's stress-free polar phase. A barrier is its top over the starting state, so it leaves out the larger climb from any lower structure on the way. On a free path the rows of atoms needn't reverse in step, so its barrier depends on the cell's size. The main method is r²SCAN+rVV10. The other methods have only the saddle that is highest in the main one. Barriers have no measured values. The nearest checks against measurements follow, for r²SCAN+rVV10. The steepest slope of a uniform reversal's energy against its polarisation, on the route where it's least, against the coercive fields along c of (111) HfO2 films with Ce, Y or Zr: 7.7 times as large on 5 values (mark 50%). This missed our marks. Films switch by nuclei and moving walls."], "members": [{"member": "(001)", "note": "Its own record lists a doubt. In PET-MAD the free path passes through a structure 59 meV per formula unit below both polar states. The barrier that is given counts from the start, and the climb out of that structure is larger.", "r²SCAN+rVV10": 29.8, "r²SCAN": 30.5, "PBEsol": 29.2, "LDA": 31.2, "HSE06": 32.4}, {"member": "(111)", "note": "Its own record lists a doubt. In PET-MAD the free path passes through a structure 25 meV per formula unit below both polar states. The barrier that is given counts from the start, and the climb out of that structure is larger.", "r²SCAN+rVV10": 20.8, "r²SCAN": 22.5, "PBEsol": 20.5, "LDA": 20.7, "HSE06": 23.1}, {"member": "(011)", "note": "Its own record lists a doubt. In PET-MAD the free path passes through a structure 137 meV per formula unit below both polar states. The barrier that is given counts from the start, and the climb out of that structure is larger.", "r²SCAN+rVV10": 16.4, "r²SCAN": 17.5, "PBEsol": 16.6, "LDA": 17.5, "HSE06": 17.9}, {"member": "(101)", "note": "Its rows are in step at its top. Its own record lists a doubt. In PET-MAD the free path passes through a structure 47 meV per formula unit below both polar states. The barrier that is given counts from the start, and the climb out of that structure is larger. On the free path HSE06 has only a point at the r²SCAN+rVV10 top, and is much lower there. Its own top may lie elsewhere on that path and be higher. The free path's top lies at 0.30 eV a cell in PET-MAD and 1.03 in r²SCAN+rVV10, where an atom has moved 0.09 Å from the path. So the search is a poor guide here, and it wasn't tested that this saddle still joins the two states.", "r²SCAN+rVV10": 32.2, "r²SCAN": 19.2, "PBEsol": 28.3, "LDA": 29.7, "HSE06": 5.6}], "agreement": {"margin": 2.0, "all methods": {"on_each_member's_sign": {"agree": 4, "disagree": 0}, "on_each_pair's_order": {"agree": 3, "disagree": 3}}, "r²SCAN against r²SCAN+rVV10": {"on_each_member's_sign": {"agree": 4, "disagree": 0}, "on_each_pair's_order": {"agree": 3, "disagree": 2, "too_close_to_tell": 1}, "mean_difference": -2.38, "mean_absolute_difference_as_percent_of_the_mean_size": 16.6, "mean_absolute_difference_in_changes_between_members_as_percent_of_their_mean_size": 78.9}, "PBEsol against r²SCAN+rVV10": {"on_each_member's_sign": {"agree": 4, "disagree": 0}, "on_each_pair's_order": {"agree": 5, "disagree": 0, "too_close_to_tell": 1}, "mean_difference": -1.15, "mean_absolute_difference_as_percent_of_the_mean_size": 5.0, "mean_absolute_difference_in_changes_between_members_as_percent_of_their_mean_size": 22.3}, "LDA against r²SCAN+rVV10": {"on_each_member's_sign": {"agree": 4, "disagree": 0}, "on_each_pair's_order": {"agree": 5, "disagree": 0, "too_close_to_tell": 1}, "mean_difference": -0.025, "mean_absolute_difference_as_percent_of_the_mean_size": 5.1, "mean_absolute_difference_in_changes_between_members_as_percent_of_their_mean_size": 22.9}, "HSE06 against r²SCAN+rVV10": {"on_each_member's_sign": {"agree": 4, "disagree": 0}, "on_each_pair's_order": {"agree": 3, "disagree": 3}, "mean_difference": -5.05, "mean_absolute_difference_as_percent_of_the_mean_size": 33.3, "mean_absolute_difference_in_changes_between_members_as_percent_of_their_mean_size": 156.7}}}, {"quantity": "the polarisation that reverses by the tetragonal structure, in μC/cm²", "methods_and_checks": ["DFT, from structures that the learned potential PET-MAD proposed. Each semilocal functional has its own relaxations, and any other method is a single point on those of r²SCAN+rVV10. A film is a bulk cell, strained from its own composition's stress-free polar phase. The nearest checks against measurements follow, for r²SCAN+rVV10. The polarisation by the tetragonal route, against spontaneous ones inferred from Y-doped HfO2 films: 12% off on 3 values (mark 20%). This met our marks. That polarisation, against √3 times the remanent one of (111) HfO2 films with Ce, Y or Zr: 2.1 times as large on 5 values (mark 20%); the changes are 46% off; 2 of 2 go the right way. This missed our marks. A remanent value counts only the part of a film that is polar and switches."], "members": [{"member": "(001)", "r²SCAN+rVV10": 63.7, "r²SCAN": 62.0, "PBEsol": 63.6, "LDA": 65.1}, {"member": "(111)", "r²SCAN+rVV10": 60.0, "r²SCAN": 57.7, "PBEsol": 60.0, "LDA": 62.5}, {"member": "(011)", "r²SCAN+rVV10": 59.9, "r²SCAN": 58.3, "PBEsol": 60.0, "LDA": 61.9}, {"member": "(101)", "r²SCAN+rVV10": 59.7, "r²SCAN": 57.5, "PBEsol": 60.0, "LDA": 62.8}], "agreement": {"margin": 0.3, "all methods": {"on_each_member's_sign": {"agree": 4, "disagree": 0}, "on_each_pair's_order": {"agree": 3, "disagree": 2, "too_close_to_tell": 1}}, "r²SCAN against r²SCAN+rVV10": {"on_each_member's_sign": {"agree": 4, "disagree": 0}, "on_each_pair's_order": {"agree": 3, "disagree": 0, "too_close_to_tell": 3}, "mean_difference": -1.95, "mean_absolute_difference_as_percent_of_the_mean_size": 3.2, "mean_absolute_difference_in_changes_between_members_as_percent_of_their_mean_size": 21.5}, "PBEsol against r²SCAN+rVV10": {"on_each_member's_sign": {"agree": 4, "disagree": 0}, "on_each_pair's_order": {"agree": 3, "disagree": 0, "too_close_to_tell": 3}, "mean_difference": 0.075, "mean_absolute_difference_as_percent_of_the_mean_size": 0.2, "mean_absolute_difference_in_changes_between_members_as_percent_of_their_mean_size": 10.7}, "LDA against r²SCAN+rVV10": {"on_each_member's_sign": {"agree": 4, "disagree": 0}, "on_each_pair's_order": {"agree": 3, "disagree": 0, "too_close_to_tell": 3}, "mean_difference": 2.25, "mean_absolute_difference_as_percent_of_the_mean_size": 3.7, "mean_absolute_difference_in_changes_between_members_as_percent_of_their_mean_size": 46.3}}}, {"quantity": "the polarisation that reverses across the cation planes, in μC/cm²", "methods_and_checks": ["DFT, from structures that the learned potential PET-MAD proposed. Each semilocal functional has its own relaxations, and any other method is a single point on those of r²SCAN+rVV10. A film is a bulk cell, strained from its own composition's stress-free polar phase. The nearest checks against measurements follow, for r²SCAN+rVV10. The polarisation by the tetragonal route, against spontaneous ones inferred from Y-doped HfO2 films: 12% off on 3 values (mark 20%). This met our marks. That polarisation, against √3 times the remanent one of (111) HfO2 films with Ce, Y or Zr: 2.1 times as large on 5 values (mark 20%); the changes are 46% off; 2 of 2 go the right way. This missed our marks. A remanent value counts only the part of a film that is polar and switches."], "members": [{"member": "(001)", "r²SCAN+rVV10": 66.0, "r²SCAN": 67.0, "PBEsol": 66.3, "LDA": 67.0}, {"member": "(111)", "r²SCAN+rVV10": 65.4, "r²SCAN": 66.9, "PBEsol": 65.4, "LDA": 65.0}, {"member": "(011)", "r²SCAN+rVV10": 65.8, "r²SCAN": 66.8, "PBEsol": 65.8, "LDA": 66.0}, {"member": "(101)", "r²SCAN+rVV10": 66.3, "r²SCAN": 68.0, "PBEsol": 66.1, "LDA": 65.5}], "agreement": {"margin": 0.3, "all methods": {"on_each_member's_sign": {"agree": 4, "disagree": 0}, "on_each_pair's_order": {"agree": 1, "disagree": 2, "too_close_to_tell": 3}}, "r²SCAN against r²SCAN+rVV10": {"on_each_member's_sign": {"agree": 4, "disagree": 0}, "on_each_pair's_order": {"agree": 2, "disagree": 0, "too_close_to_tell": 4}, "mean_difference": 1.3, "mean_absolute_difference_as_percent_of_the_mean_size": 2.0, "mean_absolute_difference_in_changes_between_members_as_percent_of_their_mean_size": 89.7}, "PBEsol against r²SCAN+rVV10": {"on_each_member's_sign": {"agree": 4, "disagree": 0}, "on_each_pair's_order": {"agree": 3, "disagree": 0, "too_close_to_tell": 3}, "mean_difference": 0.025, "mean_absolute_difference_as_percent_of_the_mean_size": 0.2, "mean_absolute_difference_in_changes_between_members_as_percent_of_their_mean_size": 51.7}, "LDA against r²SCAN+rVV10": {"on_each_member's_sign": {"agree": 4, "disagree": 0}, "on_each_pair's_order": {"agree": 3, "disagree": 1, "too_close_to_tell": 2}, "mean_difference": 0.0, "mean_absolute_difference_as_percent_of_the_mean_size": 0.9, "mean_absolute_difference_in_changes_between_members_as_percent_of_their_mean_size": 206.9}}}]}